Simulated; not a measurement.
{"formula": "SrCa2P2", "space_group": "P-3m1", "property": "infrared spectrum", "method": {"name": "r²SCAN+rVV10, from the harmonic vibrations at Γ and the Born charges, with the response to a field in r²SCAN", "program": "dft", "known_error": "In our tests of r²SCAN on 200 measured infrared and Raman lines of 41 crystals, half of the frequencies were within 1.6% and nine in ten within 7%, soft ones worst, but no intensity was compared with a measurement."}, "notes": ["By symmetry, the optical modes are 2A1g + 2Eg, seen in Raman spectra alone; and 2A2u + 2Eu, seen in infrared spectra alone.", "Only a few kinds of bond are examined in naming a mode's motion, so it may also stretch others.", "The lines are at their harmonic, transverse frequencies. Stability away from Γ wasn't calculated. Intensities are areas, averaged over directions and for a mole of the formula as it's written. A relative one has the largest as 100, and is null where symmetry forbids the line. Brackets give the direction of the field that is absorbed. Only the main shares of the kinetic energy are given.", "The remaining notes are on the crystal's structure and ground state.", "The gap in r²SCAN+rVV10 is typically 20 to 30% too narrow, by our tests."], "values": {"infrared_active_lines": 4, "strongest_line_cm-1": 267, "its_intensity_km_per_mol": 1433, "total_intensity_km_per_mol": 2408, "highest_polar_longitudinal_frequency_cm-1": 341, "lines": [{"frequency_cm-1": 111, "symmetry": "Eu (⊥ c)", "relative_intensity": 12, "raman_active": false, "kinetic_energy": "Sr 62%, Ca 24%"}, {"frequency_cm-1": 136, "symmetry": "Eg", "relative_intensity": null, "raman_active": true, "kinetic_energy": "Ca 55%, P 45%"}, {"frequency_cm-1": 158, "symmetry": "A2u (∥ c)", "relative_intensity": 19, "raman_active": false, "kinetic_energy": "Sr 56%, P 38%"}, {"frequency_cm-1": 188, "symmetry": "A1g", "relative_intensity": null, "raman_active": true, "kinetic_energy": "Ca 91%"}, {"frequency_cm-1": 202, "symmetry": "A2u (∥ c)", "relative_intensity": 37, "raman_active": false, "kinetic_energy": "Ca 59%, P 35%", "motion": "stretches Ca–P"}, {"frequency_cm-1": 236, "symmetry": "A1g", "relative_intensity": null, "raman_active": true, "kinetic_energy": "P 91%"}, {"frequency_cm-1": 267, "symmetry": "Eu (⊥ c)", "relative_intensity": 100, "raman_active": false, "kinetic_energy": "P 58%, Ca 42%", "motion": "stretches Ca–P"}, {"frequency_cm-1": 270, "symmetry": "Eg", "relative_intensity": null, "raman_active": true, "kinetic_energy": "P 55%, Ca 45%", "motion": "stretches Ca–P"}]}, "structure": {"cell": {"a": 4.689, "c": 7.435}, "sites": [["Sr", "1a", 0, 0, 0], ["Ca", "2d", "1/3", "2/3", 0.3532], ["P", "2d", "1/3", "2/3", 0.7555]], "relaxed_in": "r²SCAN+rVV10", "starting_structure": "a calculated one from the Alexandria database"}, "ground_state": {"method": "r²SCAN+rVV10", "program": "dft", "energy_above_hull_meV_per_atom": 0, "magnetic_order": "none"}, "notes_on_the_results": {"notes": ["The Born charges, as means over directions and each element's atoms, are 2.27 for Sr, 1.88 for Ca and −3.02 for P."]}, "run_times": {"this_property": ["r²SCAN+rVV10 finite-difference Γ-point phonons with their ground state (5 atoms, 144 k-points): 12 s on 16 vCPUs (AMD EPYC).", "r²SCAN DFPT permittivity and Born charges with their ground state (5 atoms, 144 k-points, further k-points of its own for the field's response): 12 s on 4 vCPUs (AMD EPYC).", "Together these used 4.0 vCPU-minutes."]}}